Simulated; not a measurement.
{"formula": "Na2TlVCl6", "space_group": "P1", "property": "effective masses", "method": {"name": "r²SCAN+U+rVV10 without spin–orbit coupling or phonons, as the bare bands' conductivity masses, averaged over each edge's carriers at 300 K", "program": "The DFT code and BoltzTraP2 26.3.1"}, "notes": ["A carrier's mass is the harmonic mean over directions.", "The distance to the next band is the least at one k-point, among the states within 0.1 eV of the edge.", "A density-of-states mass is that of one band with both spins which would hold as many carriers.", "The moments are held in their order, which a real crystal may have lost at 300 K. Another order, even of nearly the same energy, can halve or double a heavy mass.", "These masses can depend strongly on the U, and with the same U two codes differed by a quarter in one of our tests. Real carriers in such a crystal may hop as small polarons, which are left out.", "Coordinates of k are in the reciprocal axes of the conventional cell.", "The remaining notes are on the crystal's structure and ground state.", "In our tests on five chlorides and bromides, the gap in r²SCAN with a U was up to 1.5 eV too narrow.", "r²SCAN+U+rVV10 can choose the wrong magnetic order, or give one to a crystal that really has none.", "With a U, an order of the d orbitals can distort a crystal far more than it really does."], "caution": "Some of these results are doubtful; see the notes after them.", "structure": {"cell": {"a": 6.821, "b": 6.842, "c": 7.388, "alpha": 62.7, "beta": 62.82, "gamma": 60.38}, "sites": [["Na", "1a", 0, 0, 0], ["Na", "1a", 0.4747, 0.4745, 0.5735], ["Tl", "1a", 0.1902, 0.1883, 0.4254], ["V", "1a", 0.6669, 0.6667, 0.9979], ["Cl", "1a", 0.0364, 0.7271, 0.7867], ["Cl", "1a", 0.2885, 0.6362, 0.2328], ["Cl", "1a", 0.4523, 0.0301, 0.7831], ["Cl", "1a", 0.6389, 0.8377, 0.2326], ["Cl", "1a", 0.7375, 0.4486, 0.7806], ["Cl", "1a", 0.8327, 0.2883, 0.2349]], "relaxed_in": "r²SCAN+U+rVV10 (U = 1 eV on V)", "starting_structure": "a calculated one from the Alexandria database"}, "values": {"electron_mass_mₑ": 8.5, "electron_masses_by_direction_mₑ": {"at 8° from [101]": 4.5, "at 22° from [10−1]": 12, "at 24° from the normal to the ac plane": 21}, "electron_density_of_states_mass_mₑ": 4.3, "effective_density_of_conduction_states_at_300_K_per_cm3": 2.2e+20, "conduction_bottom_at": "zone-boundary point k = (0, 0.5, 0)", "distance_to_the_next_conduction_band_of_its_spin_eV": 1.34, "distance_to_the_conduction_bottom_of_the_other_spin_eV": 1.2, "hole_mass_mₑ": 3.0, "hole_masses_by_direction_mₑ": {"at 7° from [10−1]": 1.7, "at 9° from b": 2.7, "at 10° from [1−11]": 16}, "hole_density_of_states_mass_mₑ": 2.4, "effective_density_of_valence_states_at_300_K_per_cm3": 9.6e+19, "valence_top_at": "zone-boundary point k = (0.5, 0.5, 0)", "distance_to_the_next_valence_band_of_its_spin_eV": 0.1, "distance_to_the_valence_top_of_the_other_spin_eV": 0.47}, "ground_state": {"method": "r²SCAN+U+rVV10", "program": "dft", "energy_above_hull_meV_per_atom": 50, "magnetic_order": "ferromagnetic", "kind_of_order_is_decided_in_this_method": false}, "notes_on_the_results": {"notes": ["The gap of these bands, 1.36 eV, is well under HSE06's, 2.62, but HSE06 can overstate the gaps of such compounds, so either may be the nearer.", "The remaining notes are on the crystal's structure and ground state.", "The crystal's structure is within 0.1 Å of space group R3.", "The crystal's relaxation began in space group R3 with 10 atoms in the primitive cell, and didn't keep that symmetry.", "The magnetic order is undecided, since the lowest states are too close to rank with confidence.", "The gap depends on the order: in r²SCAN+U+rVV10 and on the same k-points, another state, with opposed spins and no net moment, has a gap that is 0.16 eV wider."], "on_the_method": {"known_error": "We have no test on magnets or on bands as narrow as its electrons', whose masses depend strongly on the functional and the U, and whose real carriers often hop as small polarons."}}, "run_times": {"this_property": ["r²SCAN+U+rVV10 single point with band energies, 4 runs (10 atoms, 180 k-points, spin-polarised): from 45 s (bands at 320 k-points) to 76 s (bands at 302 k-points) on 16 vCPUs (Intel Xeon), summing to 4.1 min.", "BoltzTraP2, band interpolation and Boltzmann transport (10 atoms, 4 bands, 374 irreducible k-points): 3 s on 4 vCPUs (AMD EPYC).", "Together these used 66 vCPU-minutes."]}}